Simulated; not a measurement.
{"material": "amorphous SiO₂/largely crystalline HfO₂ with an oxide layer of 75% Nb and 25% Ba", "family": "dipole layers between amorphous silica and largely crystalline hafnia", "design": {"dopant": "Nb", "codopant": "Ba", "share": 25}, "added_cations_1e14_per_cm2": {"Ba": 1.81, "Nb": 5.44}, "method": "Learned potentials made this structure. NEP89 quenched the two films, and PET-MAD relaxed them, and then, with every mass set to 25 u, melted the middle of the stack at 5000 K, held it at 3200 K for 4.5 ps, cooled it to 1400 K in 9 ps and then to 100 K, and relaxed it. r²SCAN at 500 eV (PAW, Γ point, dipole correction) then relaxed it for up to 12 steps, towards 0.12 eV/Å. Atoms tagged 0 stayed where the potentials put them, and those tagged 2 moved as one body. The undoped stacks' and crystalline oxides' values were calculated beforehand in the DFT code, with the same PAW files. A threshold shift is the vacuum step of a blank, which is the same stack with a layer of HfO₂, less this stack's.", "check_against_measurements": "This method missed its check: for six elements, differences between mean shifts were 0.32 V off, where 0.25 was allowed and predicting no change gives 0.44. That supports a large change's direction, and not its size. The other quantities are unchecked. No measured shift was compared for Ba. No measured shift was compared for Nb.", "limits": "There is no silicon channel, gate metal or fixed charge, and the layer was put at the interface by hand. The potentials have no explicit long-range electrostatics. PET-MAD's energies favour large dipoles more than r²SCAN's do, so it probably exaggerates differences between layers. The slab's free faces can set its gap. The melt's height is fixed by an assumed volume for each oxide, which the added thickness mostly repeats.", "note": "This is one small glass. Its step scatters from glass to glass by 0.6 to 1.2 V, depending on the layer, so only the mean of many is a prediction. A state's shares are as the DFT code divides it among the atoms, and another division would give other shares.", "zero_of_the_shifts": "The blank only adds HfO₂ to HfO₂, which should shift nothing, yet its vacuum step lies 0.26 ± 0.05 V from that of the stack with no layer, for an unknown cause. So the zero of these shifts is unsure by about that much, and those from the blank were mostly more negative than the measured ones.", "threshold_shift_of_all_cells_V": {"mean": -0.672, "standard_error": 0.066, "cells": 127, "mean_from_the_stack_with_no_layer": -0.406}, "r2SCAN": {"vacuum_step_hafnia_less_silica_eV": -0.263, "slab_gap_eV": 3.186, "highest_filled_state_shares": {"O": 0.94, "Si": 0.0, "Hf": 0.02, "Ba": 0.0, "Nb": 0.03}, "lowest_empty_state_shares": {"O": 0.52, "Si": 0.38, "Hf": 0.0, "Ba": 0.01, "Nb": 0.1}, "threshold_shift_V": -1.417, "largest_force_left_eV_per_angstrom": 0.294, "dopants": {"Ba": {"effective_coordination_number": 5.12, "oxygen_bond_angstrom": 2.687, "share_of_its_oxygens_on_Si": 0.27, "share_of_its_oxygens_on_Hf": 0.45}, "Nb": {"effective_coordination_number": 4.25, "oxygen_bond_angstrom": 1.907, "share_of_its_oxygens_on_Si": 0.36, "share_of_its_oxygens_on_Hf": 0.4}}, "Si_O_Si_bridges": 41, "oxygens_on_one_Si": 13, "O_O_bonds": 0}, "structure_from_the_learned_potentials": {"cell_angstrom": [10.5, 10.5, 30.0], "elements": "O O Si O O Si O Si Si O O O Si O O O O O O O O O O Si O O O O O Si Si O Si Si O O O O Si O O O O Si Si O Si Si Si O O Si Si O Si O O O Si O O O Si O Si O O Si O O O Si O O Hf O O O Hf O Hf O O O O O O Hf O O Hf O O O O O Hf O Hf O Hf O Hf O Hf Hf O Hf Hf Hf O Hf O O Hf O O Hf O Hf O Hf O O O O O O O O Hf Hf O Hf O O O O Hf O Hf O O O Ba O O Nb O Ba O Nb O O Nb O Nb O O O O Nb O O O O Nb O O", "tags": "1011100100000111101111000110011001011110001000101000001011010010000110101212212112111221121111211222112222122221212121221122122111121112222112121111111111111111111111111", "positions_angstrom": [[6.551, 6.656, 11.158], [4.267, 9.809, 8.875], [1.691, 1.133, 11.68], [7.166, 0.159, 16.261], [0.122, 1.282, 11.232], [1.011, 0.326, 6.828], [6.202, 9.382, 6.955], [6.768, 0.508, 12.336], [4.406, 6.244, 7.297], [1.91, 1.123, 5.726], [3.037, 5.492, 7.687], [6.726, 3.792, 5.267], [10.164, 8.204, 6.715], [1.22, 6.552, 9.849], [8.391, 0.327, 12.439], [2.093, 2.215, 12.778], [8.534, 2.832, 11.76], [7.624, 4.59, 7.685], [2.343, 8.914, 10.398], [6.13, 1.336, 13.552], [10.168, 1.765, 13.771], [2.621, 0.973, 10.345], [8.337, 10.475, 7.945], [10.288, 6.881, 9.257], [7.386, 8.302, 8.994], [1.954, 4.044, 9.46], [6.115, 9.521, 12.279], [5.408, 3.419, 7.549], [9.9, 5.67, 8.251], [2.274, 8.779, 12.024], [5.191, 8.771, 13.421], [10.489, 1.35, 7.533], [3.357, 1.663, 6.253], [2.0, 5.287, 10.506], [8.288, 2.269, 6.614], [1.132, 4.985, 11.841], [3.494, 5.752, 10.963], [8.302, 2.478, 15.814], [7.548, 7.322, 10.215], [9.252, 4.658, 5.763], [2.946, 2.609, 7.534], [0.332, 9.541, 6.102], [3.748, 8.466, 12.643], [2.288, 4.052, 7.862], [7.985, 3.82, 6.295], [8.599, 2.178, 9.249], [7.566, 2.518, 10.452], [4.647, 9.438, 7.334], [2.766, 10.138, 9.422], [0.233, 6.815, 6.08], [1.908, 10.267, 8.052], [6.268, 4.406, 8.538], [8.918, 1.454, 7.852], [4.84, 5.424, 5.931], [8.285, 1.243, 16.82], [10.433, 8.205, 8.329], [1.759, 10.217, 12.55], [6.65, 3.802, 9.99], [7.622, 9.087, 7.609], [1.298, 7.585, 12.461], [4.16, 0.255, 6.481], [5.475, 5.844, 8.505], [9.47, 1.545, 12.358], [4.175, 7.852, 7.087], [10.364, 5.351, 6.719], [8.543, 8.26, 6.556], [1.026, 4.237, 6.861], [1.259, 6.057, 13.087], [5.178, 9.589, 14.785], [4.233, 2.712, 5.337], [6.582, 1.31, 10.898], [5.255, 3.833, 5.952], [5.433, 4.203, 21.004], [6.572, 0.773, 24.672], [6.674, 2.367, 20.555], [6.575, 4.272, 24.682], [1.32, 0.771, 24.673], [0.262, 7.783, 21.069], [2.616, 9.513, 24.304], [10.48, 2.644, 19.241], [4.258, 4.198, 19.109], [9.342, 2.52, 22.913], [7.921, 0.708, 20.647], [3.024, 5.513, 18.024], [7.858, 1.878, 18.328], [9.013, 7.772, 24.725], [6.62, 6.019, 22.721], [3.961, 0.809, 19.215], [5.275, 2.339, 19.138], [6.616, 9.522, 22.715], [1.56, 6.071, 20.641], [0.228, 0.815, 21.052], [2.738, 4.423, 20.615], [5.006, 9.384, 19.115], [6.621, 2.529, 22.719], [10.064, 8.126, 17.287], [6.549, 5.986, 20.6], [1.368, 6.017, 22.721], [2.618, 2.516, 24.307], [6.572, 7.774, 24.674], [6.628, 9.424, 20.6], [0.242, 4.352, 21.09], [7.868, 9.519, 24.299], [4.088, 9.515, 22.913], [10.454, 0.77, 23.199], [7.869, 2.518, 24.303], [2.222, 8.065, 17.031], [7.869, 6.019, 24.306], [2.617, 6.014, 24.308], [10.454, 7.769, 23.2], [3.762, 7.766, 24.731], [3.725, 7.349, 18.315], [3.766, 4.265, 24.733], [2.195, 10.188, 18.603], [5.203, 7.767, 23.203], [0.197, 6.08, 19.136], [4.091, 6.017, 22.92], [9.395, 4.456, 19.397], [1.32, 7.766, 24.676], [10.457, 4.27, 23.203], [5.606, 7.758, 21.186], [1.509, 9.591, 20.57], [9.013, 0.767, 24.724], [9.34, 9.521, 22.908], [2.724, 0.76, 20.843], [3.761, 0.761, 24.726], [1.371, 2.526, 22.72], [5.286, 7.791, 17.008], [5.381, 0.687, 21.037], [5.716, 2.724, 16.019], [9.452, 0.908, 19.358], [5.208, 4.269, 23.207], [10.421, 9.579, 19.247], [1.586, 2.61, 20.559], [2.601, 7.787, 20.024], [4.093, 2.519, 22.92], [1.367, 9.517, 22.717], [9.016, 4.268, 24.727], [5.202, 0.767, 23.201], [8.089, 6.153, 19.305], [9.338, 7.76, 19.331], [1.324, 4.269, 24.681], [9.008, 4.428, 17.462], [9.341, 6.019, 22.917], [8.095, 5.24, 13.177], [4.722, 0.356, 17.153], [5.365, 4.525, 12.906], [1.469, 1.647, 14.628], [7.176, 5.224, 15.429], [0.832, 5.564, 16.475], [9.11, 6.982, 10.405], [0.928, 9.422, 17.231], [9.656, 0.497, 17.296], [7.925, 3.95, 20.601], [4.436, 5.954, 12.674], [0.036, 5.878, 14.055], [6.027, 9.413, 17.372], [1.324, 3.032, 15.651], [1.201, 10.474, 15.672], [8.15, 8.17, 20.859], [4.935, 6.183, 19.456], [7.262, 3.993, 16.69], [5.634, 7.208, 13.582], [2.798, 5.812, 13.692], [7.51, 9.172, 18.585], [3.446, 1.417, 14.866], [5.191, 1.164, 15.273], [2.83, 2.546, 18.932], [6.072, 4.464, 18.046]]}, "structure_after_r2SCAN": {"cell_angstrom": [10.5, 10.5, 30.0], "elements": "O O Si O O Si O Si Si O O O Si O O O O O O O O O O Si O O O O O Si Si O Si Si O O O O Si O O O O Si Si O Si Si Si O O Si Si O Si O O O Si O O O Si O Si O O Si O O O Si O O Hf O O O Hf O Hf O O O O O O Hf O O Hf O O O O O Hf O Hf O Hf O Hf O Hf Hf O Hf Hf Hf O Hf O O Hf O O Hf O Hf O Hf O O O O O O O O Hf Hf O Hf O O O O Hf O Hf O O O Ba O O Nb O Ba O Nb O O Nb O Nb O O O O Nb O O O O Nb O O", "tags": "1011100100000111101111000110011001011110001000101000001011010010000110101212212112111221121111211222112222122221212121221122122111121112222112121111111111111111111111111", "positions_angstrom": [[6.478, 6.728, 11.155], [4.267, 9.809, 8.875], [1.727, 1.2, 11.644], [7.2, 0.489, 16.159], [0.161, 1.347, 11.179], [1.011, 0.326, 6.828], [6.202, 9.382, 6.955], [6.854, 0.571, 12.342], [4.406, 6.244, 7.297], [1.91, 1.123, 5.726], [3.037, 5.492, 7.687], [6.726, 3.792, 5.267], [10.164, 8.204, 6.715], [1.219, 6.561, 9.849], [8.479, 0.413, 12.47], [2.149, 2.322, 12.683], [8.565, 2.881, 11.7], [7.624, 4.59, 7.685], [2.344, 8.945, 10.404], [6.198, 1.497, 13.47], [10.21, 2.036, 13.699], [2.658, 1.005, 10.312], [8.337, 10.475, 7.945], [10.288, 6.881, 9.257], [7.386, 8.302, 8.994], [1.979, 4.071, 9.465], [6.237, 9.58, 12.341], [5.408, 3.419, 7.549], [9.9, 5.67, 8.251], [2.327, 8.871, 12.04], [5.225, 8.916, 13.469], [10.489, 1.35, 7.533], [3.357, 1.663, 6.253], [2.081, 5.333, 10.507], [8.288, 2.269, 6.614], [1.252, 5.049, 11.872], [3.582, 5.806, 10.889], [8.336, 2.853, 15.659], [7.528, 7.346, 10.239], [9.252, 4.658, 5.763], [2.946, 2.609, 7.534], [0.332, 9.541, 6.102], [3.826, 8.703, 12.616], [2.288, 4.052, 7.862], [7.985, 3.82, 6.295], [8.599, 2.178, 9.249], [7.571, 2.538, 10.438], [4.647, 9.438, 7.334], [2.771, 10.152, 9.423], [0.233, 6.815, 6.08], [1.908, 10.267, 8.052], [6.268, 4.406, 8.538], [8.918, 1.454, 7.852], [4.84, 5.424, 5.931], [8.318, 1.615, 16.674], [10.433, 8.205, 8.329], [1.742, 10.298, 12.523], [6.641, 3.806, 9.981], [7.622, 9.087, 7.609], [1.427, 7.638, 12.509], [4.16, 0.255, 6.481], [5.475, 5.844, 8.505], [9.535, 1.638, 12.315], [4.175, 7.852, 7.087], [10.364, 5.351, 6.719], [8.543, 8.26, 6.556], [1.026, 4.237, 6.861], [1.506, 6.104, 13.119], [5.209, 9.807, 14.794], [4.233, 2.712, 5.337], [6.641, 1.294, 10.868], [5.255, 3.833, 5.952], [5.484, 4.723, 21.006], [6.51, 1.235, 24.688], [6.621, 2.799, 20.656], [6.513, 4.734, 24.698], [1.258, 1.233, 24.688], [0.163, 8.219, 21.046], [2.554, 9.975, 24.319], [10.498, 3.056, 19.176], [4.278, 4.687, 19.259], [9.28, 2.983, 22.929], [7.852, 1.122, 20.56], [2.759, 6.115, 18.62], [7.835, 2.242, 18.141], [8.951, 8.235, 24.74], [6.558, 6.481, 22.736], [3.915, 1.302, 19.217], [5.26, 2.798, 19.214], [6.555, 9.984, 22.731], [1.59, 6.459, 20.583], [0.142, 1.276, 21.046], [2.745, 4.788, 20.828], [4.963, 9.856, 19.113], [6.559, 2.991, 22.734], [10.052, 8.501, 17.322], [6.584, 6.647, 20.648], [1.306, 6.479, 22.736], [2.557, 2.978, 24.322], [6.51, 8.236, 24.689], [6.547, 9.898, 20.605], [0.218, 4.798, 21.065], [7.806, 9.981, 24.314], [4.027, 9.977, 22.929], [10.392, 1.232, 23.214], [7.807, 2.981, 24.318], [2.224, 8.448, 17.126], [7.807, 6.482, 24.321], [2.555, 6.476, 24.324], [10.392, 8.232, 23.215], [3.7, 8.229, 24.746], [3.708, 7.937, 18.512], [3.705, 4.727, 24.748], [2.148, 10.626, 18.608], [5.141, 8.229, 23.218], [0.147, 6.506, 19.132], [4.029, 6.479, 22.935], [9.382, 4.85, 19.361], [1.258, 8.228, 24.691], [10.395, 4.732, 23.219], [5.427, 8.276, 21.188], [1.428, 10.059, 20.606], [8.951, 1.229, 24.74], [9.278, 9.983, 22.923], [2.671, 1.221, 20.831], [3.699, 1.224, 24.742], [1.309, 2.988, 22.735], [5.214, 8.227, 17.07], [5.311, 1.105, 21.065], [5.77, 3.022, 15.821], [9.401, 1.363, 19.282], [5.146, 4.731, 23.222], [10.35, 10.014, 19.247], [1.544, 3.06, 20.588], [2.587, 8.316, 20.204], [4.031, 2.981, 22.935], [1.305, 9.98, 22.732], [8.954, 4.73, 24.742], [5.14, 1.229, 23.216], [8.078, 6.503, 19.299], [9.321, 8.143, 19.359], [1.262, 4.731, 24.697], [8.952, 4.778, 17.432], [9.279, 6.482, 22.932], [8.516, 4.95, 13.416], [4.771, 0.778, 17.132], [5.632, 4.617, 12.81], [1.528, 1.909, 14.584], [7.209, 5.534, 15.388], [0.941, 5.87, 16.603], [9.081, 6.964, 10.388], [0.906, 9.804, 17.25], [9.679, 0.882, 17.218], [8.013, 4.156, 20.534], [4.71, 6.038, 12.542], [0.331, 5.914, 14.151], [6.029, 9.813, 17.341], [1.401, 3.334, 15.56], [1.214, 10.774, 15.644], [7.926, 8.412, 20.846], [5.084, 6.668, 19.344], [7.196, 4.328, 16.673], [5.636, 7.354, 13.646], [3.073, 5.887, 13.59], [7.457, 9.586, 18.607], [3.488, 1.66, 14.774], [5.241, 1.43, 15.184], [2.82, 3.05, 18.958], [5.811, 4.814, 17.816]]}, "run_times": ["melt and quench of 2 cells with the learned potential PET-MAD, 64 runs (169 atoms): 2,236 to 5,344 s each on 4 vCPUs (AMD EPYC, Intel Xeon).", "r²SCAN relaxation, 127 runs (169 atoms): 127 to 1,087 s each on 16 vCPUs (AMD EPYC, Intel Xeon).", "HSE06 single point, 4 runs (169 atoms): 777 to 958 s each on 16 vCPUs (Intel Xeon)."]}